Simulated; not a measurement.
{"formula": "SrMg2Pd2", "space_group": "I4/mmm", "property": "Bader charges", "method": {"name": "r²SCAN, with Bader's analysis of the density", "program": "our DFT code", "known_error": "In our tests on over 100 crystals, our DFT code's and VASP's mean charges of an element differed by 0.01 e in the median, and by about 0.3 e at most, in perchlorates, where our DFT code's match a calculation with all the electrons."}, "notes": ["A Bader charge is not an oxidation state: in a salt it's usually smaller, and in an alloy it also counts how the atoms share the space.", "Our own script averages the atoms' charges, and gives any maximum of the density on a bond between two like atoms of a non-metal or metalloid to those atoms.", "Electrons between the atoms, as in an electride, count as an atom's unless the density has a maximum there."], "structure": {"cell": {"a": 4.31, "c": 11.889}, "sites": [["Sr", "2a", 0, 0, 0], ["Mg", "4d", 0, 0.5, 0.25], ["Pd", "4e", 0, 0, 0.3865]], "relaxed_in": "r²SCAN", "starting_structure": "a calculated one from the Open Quantum Materials Database"}, "values": {"mean_charges_e": {"Sr": 1.37, "Mg": 1.43, "Pd": -2.12}, "mean_basin_volumes_Å3": {"Sr": 19.9, "Mg": 7.7, "Pd": 37.6}}, "ground_state": {"method": "r²SCAN", "program": "our DFT code", "energy_above_hull_meV_per_atom": 29, "magnetic_order": "none"}, "run_times": {"this_property": ["Our DFT code, r²SCAN single point with Bader charges (5 atoms, 864 k-points): 11 s on 4 vCPUs (AMD EPYC)."]}}